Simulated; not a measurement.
{"formula": "RhPt6Au", "space_group": "P4/mmm", "property": "plasma frequency and Fermi velocity", "method": {"name": "r²SCAN", "program": "The DFT code and BoltzTraP2 26.3.1", "known_error": "In our tests on 28 metals, its plasma frequencies missed the measured ones by 13% in the median and were mostly too high, most of all in the magnets Fe and FeSn, at 1.7 and 2.6 times the measured."}, "notes": ["BoltzTraP2 interpolated the bands from 6912 irreducible k-points. The sums over the Fermi surface are at 300 K, without spin–orbit coupling. The plasma frequency is Drude's, unscreened. All electrons are taken to have one mean free path λ, which isn't calculated. Correlations that make electrons heavier are left out.", "These are the figures of the magnetic order that is given, and can change much with that order.", "The remaining notes are on the crystal's structure and ground state.", "The magnetic orders were compared without spin–orbit coupling, which is strong on Rh, and can change which is lowest.", "r²SCAN can give a metal moments that are too large, or that the real one lacks, and can choose the wrong order."], "structure": {"cell": {"a": 3.953, "c": 7.9}, "sites": [["Rh", "1a", 0, 0, 0], ["Pt", "1c", 0.5, 0.5, 0], ["Pt", "1d", 0.5, 0.5, 0.5], ["Pt", "4i", 0, 0.5, 0.2428], ["Au", "1b", 0, 0, 0.5]], "relaxed_in": "r²SCAN", "starting_structure": "a calculated one from the Alexandria database"}, "values": {"plasma_frequency_eV": 6.21, "rms_fermi_velocity_1e5_m_per_s": 4.78, "resistivity_times_mean_free_path_1e-16_ohm_m2": 7.2, "lowest_plasma_frequency_eV": 5.6, "highest_plasma_frequency_eV": 6.5, "resistivity_times_mean_free_path_along_best_axis_1e-16_ohm_m2": 6.58, "resistivity_times_mean_free_path_along_worst_axis_1e-16_ohm_m2": 8.87, "spin_polarisation_of_current_percent": 21}, "ground_state": {"method": "r²SCAN", "program": "dft", "energy_above_hull_meV_per_atom": 25, "magnetic_order": "ferromagnetic"}, "notes_on_the_results": {"notes": ["The plasma frequency is 6.50 eV in the ab plane and 5.60 along c, with a root mean square of 6.21.", "The resistivity times λ is 6.58 × 10⁻¹⁶ Ω m² in the ab plane and 8.87 along c, with a harmonic mean of 7.20.", "The mean plasma frequency is 4.84 eV for the majority spin and 3.90 eV for the minority spin, which add in squares. In these sums the two spins have 0.40 and 0.60 states per eV and atom, with root-mean-square velocities of 5.85 and 3.88 × 10⁵ m/s. With one relaxation time, the current's spin polarisation is 21%, in favour of the majority spin."]}, "run_times": {"this_property": ["r²SCAN single point with band energies, 29 runs (8 atoms, 784 k-points, spin-polarised): from 13 s (bands at 72 k-points) to 33 s (bands at 320 k-points) on 16 vCPUs, summing to 11 min.", "BoltzTraP2, band interpolation and Boltzmann transport, 5 runs (8 atoms, 24 bands): from 22 s (72 irreducible k-points) to 85 s (2,556 irreducible k-points) on 4 vCPUs (AMD EPYC), summing to 3.2 min.", "BoltzTraP2, band interpolation and Boltzmann transport (8 atoms, 24 bands, 6,912 irreducible k-points): 5.7 min on 32 vCPUs (AMD EPYC).", "Together these used 6.1 vCPU-hours."]}}